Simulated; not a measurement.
{"formula": "Ba2Ag5AmS6", "space_group": "C2/m", "property": "band gap", "method": {"name": "HSE06, without phonons or spin–orbit coupling", "program": "our DFT code", "known_error": "We have no test on such magnets, and in our tests on four magnetic dioxides of actinides HSE06 missed the measured gap by 0.3 eV on average."}, "notes": ["The least direct gap is taken within one spin.", "With americium this gap may depend on the code: in our one test, of its diiodide, VASP's was 0.4 eV narrower than our DFT code's.", "HSE06's band edges were sought on its k-mesh, at points where the ground state's bands lie at or near their edges, and where its own levels pointed to a narrower gap. So a place that symmetry doesn't fix is usually taken from those bands, and is only rough.", "HSE06 with spin–orbit coupling isn't set up here for magnets.", "Spin–orbit coupling, which is left out, splits a partly filled f shell, and may change this gap markedly.", "Coordinates of k are in the reciprocal axes of the conventional cell.", "The remaining notes are on the crystal's structure and ground state.", "Nearly all the compounds of Am from which the hull is built are copies of like elements' compounds, so a missing competing phase is likelier than usual.", "A partly filled 5f shell has several states in r²SCAN, and a calculation can end in one that is up to 0.1 eV per atom above the lowest, with another gap and another ranking of the magnetic orders. In our tests against measurement, r²SCAN bound trivalent americium too weakly, by about 0.8 eV for each Am atom, and tetravalent by 0.4. So it can make americium divalent where it really isn't.", "The ground state's moments on americium are the spins alone, without the orbital moments that spin–orbit coupling brings. In trivalent americium, the usual kind, the orbital moment cancels the spin, so americium may really have no moment.", "r²SCAN puts the filled 5f levels of americium too high and the empty ones too low, which can close a gap, and then makes its magnetic order unreliable.", "r²SCAN can give a metal moments that are too large, or that the real one lacks, and can choose the wrong order."], "caution": "The crystal's structure or ground state is in some doubt; see the notes after the results.", "structure": {"cell": {"a": 13.995, "b": 4.229, "c": 11.181, "beta": 94.63}, "sites": [["Ag", "2a", 0, 0, 0], ["Ag", "4i", 0.0192, 0, 0.2542], ["Ag", "4i", 0.3556, 0, 0.0389], ["Ba", "4i", 0.2525, 0, 0.705], ["Am", "2d", 0, 0.5, 0.5], ["S", "4i", 0.1279, 0, 0.452], ["S", "4i", 0.1581, 0, 0.1], ["S", "4i", 0.4131, 0, 0.263]], "relaxed_in": "r²SCAN", "starting_structure": "a guess, made by putting other elements into another crystal's structure, with its cell estimated from like compounds, by learned potentials and a fit to DFT's volumes"}, "values": {"band_gap_eV": 1.24, "gap_type": "indirect", "valence_top_at": "Γ", "conduction_bottom_at": "near k = (0.04, 0.44, 0.5)", "least_direct_gap_eV": 1.58, "least_direct_gap_at": "Γ", "band_gap_with_spin_orbit_eV": null}, "ground_state": {"method": "r²SCAN", "program": "our DFT code", "energy_above_hull_meV_per_atom": 0, "band_gap_eV": 0.0, "band_gap_with_spin_orbit_eV": 0.0, "magnetic_order": "ferromagnetic", "kind_of_order_is_decided_in_this_method": false}, "notes_on_the_results": {"notes": ["Both edges belong to the majority spin.", "The structure was relaxed as a metal's, since r²SCAN leaves it no gap.", "The remaining notes are on the crystal's structure and ground state.", "The magnetic order is undecided, since the lowest states are too close to rank with confidence.", "The ground state's bands, in r²SCAN, touch or overlap only slightly, and that functional can close a real gap.", "Spin–orbit coupling takes the ground state's density of states at the Fermi level from 0.15 to 0.18 per eV per atom."]}, "run_times": {"this_property": ["Our DFT code, HSE06 single point with band energies (14 atoms, 60 k-points, bands at 5 k-points, spin-polarised): 24 min on 16 vCPUs (Intel Xeon).", "Our DFT code, HSE06 single point with band energies (14 atoms, 60 k-points, bands at 5 k-points, spin-polarised): 10 min on 32 vCPUs (Intel Xeon).", "Our DFT code, PBEsol+U single point, 2 runs (14 atoms, 15 k-points, spin-polarised): 43 to 50 s each on 4 vCPUs (Intel Xeon).", "Our DFT code, PBEsol+U search for the lowest filling of the orbitals (14 atoms, 15 k-points, spin-polarised, light settings): 2.4 min on 4 vCPUs (Intel Xeon).", "Together these used 12 vCPU-hours."]}}